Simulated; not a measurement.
{"formula": "MnPd7P2", "space_group": "I4/mmm", "property": "surface energy and work function", "of": {"face": "(1 0 3)", "termination": "half a plane of Pd, with Pd at 0.64 Å and Pd at 0.84 Å beneath it as cut"}, "method": {"name": "r²SCAN on a slab", "program": "dft", "known_error": "In our r²SCAN tests on four faces of Fe and Ni, work functions were 0.25 to 1.0 eV too low, and Fe's mean surface energy matched measurement; other magnets' are untested."}, "notes": ["The slab was started in the crystal's magnetic order, and no other was tried at the face.", "The surface stress is rough: in our test on one face of a metal, it went from 0.8 to 1.9 N/m with the mesh and the thickness.", "The moments are sizes, for each element's outermost atoms, however deep those lie. Each is within a sphere whose radius is about 0.4 of its atom's shortest bond, so a change in that bond at the face changes the value by that alone.", "The cut leaves half of one plane on each side, and a face that ends in a whole plane can have very different values.", "The slab is bare and stoichiometric. A learned potential (PET-OMat) chose its cut and starting positions, from which r²SCAN relaxed it. A reconstruction may have been missed, and no other thickness was tried.", "The remaining notes are on the crystal's structure and ground state.", "r²SCAN can give a metal moments that are too large, or that the real one lacks, and can choose the wrong order."], "structure": {"cell": {"a": 3.94, "c": 19.409}, "sites": [["Mn", "2a", 0, 0, 0], ["Pd", "2b", 0, 0, 0.5], ["Pd", "4d", 0, 0.5, 0.25], ["Pd", "8g", 0, 0.5, 0.1035], ["P", "4e", 0, 0, 0.3292]], "relaxed_in": "r²SCAN", "starting_structure": "a calculated one from the Alexandria database", "slab": {"atoms": 80, "thickness_A": 13.5, "surface_cell": {"a": 3.94, "b": 22.73, "gamma": 90.0}}}, "values": {"surface_energy_J_per_m2": 1.31, "work_function_eV": 4.5, "tensile_surface_stress_averaged_over_directions_N_per_m": 1.3, "outer_atoms_move_out_from_slab_middle_A": {"Pd": -0.17}, "moment_within_spheres_of_topmost_atoms_μB": {"Mn": 4.3}, "their_moment_within_spheres_in_the_crystal_μB": {"Mn": 4.31}}, "ground_state": {"method": "r²SCAN", "program": "dft", "energy_above_hull_meV_per_atom": 16, "magnetic_order": "ferromagnetic"}, "notes_on_the_results": {"notes": ["The cut breaks 26.8 Pd–Pd (2.79 to 2.84 Å), 8.9 Mn–Pd (2.79 to 2.81 Å) and 8.9 Pd–P (2.36 to 2.50 Å) bonds per nm², for the two new faces together.", "Another cut of this face gives 1.31 J/m², as the mean of its two sides."]}, "run_times": {"this_property": ["The learned potential PET-OMat, first guess at the structure, which DFT may not use (10 atoms): 9 s on 4 vCPUs (Intel Xeon).", "The learned potential PET-OMat, screening and relaxations of candidate slabs, 3 runs (at most 96 atoms): from 83 s (1 face) to 4.2 min (13 faces) on 16 vCPUs (AMD EPYC), summing to 7.0 min.", "r²SCAN relaxation in a fixed cell, 5 runs (spin-polarised, cell with vacuum): from 85 s (40 atoms, 49 k-points, 4 steps) to 13 min (80 atoms, 20 k-points, 5 steps) on 16 vCPUs, summing to 33 min.", "r²SCAN single point, 10 runs (spin-polarised): from 61 s (20 atoms, 700 k-points) to 8.4 min (30 atoms, 84 k-points, cell with vacuum) on 16 vCPUs, summing to 33 min.", "Together these used 19 vCPU-hours.", "These runs were for 5 cuts of its faces together."]}}